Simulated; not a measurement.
{"formula": "Pd2Cu3Au3", "space_group": "Immm", "property": "orbital make-up of the electronic states", "method": {"name": "r²SCAN, with Löwdin's projections of the states", "program": "our DFT code", "known_error": "In our tests on 61 crystals, our DFT code and VASP agreed within 0.05 eV on a centre and 1 point on a share nine times in ten, but another choice of orbitals often changes a share by 10 to 60% of itself, and typically moves a centre by 0.1 eV, or by 0.3 for an early metal's d and 0.7 for a metal's p."}, "notes": ["Our DFT code projects the states on free atoms' orbitals, made orthogonal by Löwdin's method, and our own script averages over energy, so counts and shares are approximate.", "A shell's centre is the mean energy of the middle 80% of its filled states, over all its element's atoms, and its marks are the means around their 10% and 90% points. Its count includes its share of the bonds, so a formally empty shell has one too.", "Energies are from the Fermi level, and states are counted down to −12 eV. A shell may have gaps between its marks, so its centre is a mean and needn't be a level. Weight in a distant band can pull a mark far out, and the centre too.", "Densities of states are of both spins, and are converged to about 5%, except beside narrow peaks and in dips. Those at the Fermi level are averaged over about 0.1 eV, so beside a steep edge they take in its tail.", "These states are calculated without spin–orbit coupling, which would split Au 5d."], "caution": "Some of these results are doubtful; see the notes after them.", "structure": {"cell": {"a": 3.741, "b": 3.985, "c": 15.75}, "sites": [["Pd", "4i", 0, 0, 0.2526], ["Cu", "2a", 0, 0, 0], ["Cu", "4j", 0.5, 0, 0.3726], ["Au", "2c", 0.5, 0.5, 0], ["Au", "4j", 0.5, 0, 0.1232]], "relaxed_in": "r²SCAN", "starting_structure": "a calculated one from the Alexandria database"}, "values": {"filled_shells": {"Pd 4d": {"electrons_per_atom": 9.4, "centre_eV": -2.49, "lower_mark_eV": -5.0, "upper_mark_eV": -0.8}, "Cu 3d": {"electrons_per_atom": 9.8, "centre_eV": -2.35, "lower_mark_eV": -4.1, "upper_mark_eV": -1.4}, "Au 5d": {"electrons_per_atom": 9.7, "centre_eV": -4.65, "lower_mark_eV": -6.3, "upper_mark_eV": -2.0}}, "states_at_the_fermi_level_per_eV_per_atom": 0.39, "mean_states_per_eV_per_atom_in_ranges_from_the_fermi_level": {"−1.5 to 0 eV": 1.05, "−0.3 to 0 eV": 0.37, "0 to 0.3 eV": 0.34, "0 to 1.5 eV": 0.28}, "shares_at_the_fermi_level_percent": {"Pd 4d": 31, "Cu 3d": 12, "Au 5d": 12, "the rest": 45}, "states_at_the_fermi_level_per_eV_per_atom_of_its_element": {"Pd 4d": 0.49, "Cu 3d": 0.13, "Au 5d": 0.12}}, "ground_state": {"method": "r²SCAN", "program": "our DFT code", "energy_above_hull_meV_per_atom": 40, "magnetic_order": "none"}, "notes_on_the_results": {"notes": ["Within 1.5 eV of the Fermi level the density of states, per eV and atom and averaged over about 0.1 eV, is highest (1.90) at the lower end of that range. Within 1.5 eV of the Fermi level it is lowest (0.25) at +1.45 eV.", "The rest of the states lies in shells that aren't named, such as most elements' outer s, or in no orbital, as between the atoms. At the Fermi level it is so large that the named shells are a poor description. Most metals' empty p shells aren't projected on, so their neighbours' counts and shares take in part of that weight."]}, "run_times": {"this_property": ["Our DFT code, r²SCAN single point with density of states (8 atoms, 10×10×10 k-mesh, 18×18×18 k-mesh for the density of states): 45 s on 16 vCPUs (AMD EPYC)."]}}